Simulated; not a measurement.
{"formula": "BaMg2F6", "space_group": "P4/mmm", "property": "surface energy and band edges", "of": {"face": "(1 0 0)", "terminations": ["Mg2F4, with BaF2 at 1.97 Å beneath it as cut", "BaF2, with Mg2F4 at 1.97 Å beneath it as cut"]}, "method": {"name": "r²SCAN on a slab, with HSE06 for the band edges that are marked so", "program": "dft", "known_error": "In our tests on ten faces, ionisation energies were on average 0.4 eV off in HSE06 and 0.8 in r²SCAN, and up to 1.1 and 1.7 too low (MgO), and seven faces' affinities 0.3 and 0.4 eV off on average, and up to 0.9 and 1.2; the surface energy is untested."}, "notes": ["The band edges are the crystal's own, and leave out the face's states in the gap, which either side may hold.", "The cut breaks 12.2 Ba–F (2.74 to 2.79 Å) and 6.1 Mg–F (2.02 Å) bonds per nm², for the two new faces together.", "The slab's two sides differ, so its energy and stress are their means, and any pair of numbers is in the order of the terminations.", "The slab is bare and stoichiometric. A learned potential (PET-OMat) chose its cut and starting positions, from which r²SCAN relaxed it, with its middle held. A reconstruction may have been missed.", "The remaining notes are on the crystal's structure and ground state.", "The gap of a halide in r²SCAN is typically 25 to 35% too narrow, by our tests."], "caution": "Some of these results are doubtful; see the notes after them.", "structure": {"cell": {"a": 3.951, "c": 8.314}, "sites": [["Ba", "1a", 0, 0, 0], ["Mg", "2h", 0.5, 0.5, 0.2761], ["F", "1c", 0.5, 0.5, 0], ["F", "1d", 0.5, 0.5, 0.5], ["F", "4i", 0, 0.5, 0.2277]], "relaxed_in": "r²SCAN", "starting_structure": "a calculated one, made by putting other elements into a structure from the Materials Project or the Crystallography Open Database and relaxing it with the learned potential PET-OMat", "slab": {"atoms": 45, "thickness_A": 19.8, "surface_cell": {"a": 3.95, "b": 8.31, "gamma": 90.0}}}, "values": {"mean_surface_energy_J_per_m2": 0.55, "ionisation_energy_eV": [8.37, 7.32], "electron_affinity_eV": [0.3, -0.75], "ionisation_energy_hse06_eV": [9.48, 8.4], "electron_affinity_hse06_eV": [0.09, -0.99], "filled_surface_states_above_valence_top_eV": 0.2, "mean_tensile_surface_stress_averaged_over_directions_N_per_m": 1.1, "outer_atoms_move_out_from_slab_middle_A": [{"F": {"least": -0.07, "greatest": 0.27}, "Mg": -0.1}, {"F": -0.02, "Ba": -0.06}]}, "ground_state": {"method": "r²SCAN", "program": "dft", "energy_above_hull_meV_per_atom": 44, "magnetic_order": "none"}, "notes_on_the_results": {"notes": ["The slab's lowest empty level lies 1.1 eV below the crystal's conduction band. It isn't counted as a state of the face, since it is bound by under 0.7 eV, if at all, and so probably spreads into the vacuum.", "The gap is wider than any in our tests, so the band edges may be off by more than in those.", "Another cut of this face gives 0.54 J/m²."]}, "run_times": {"this_property": ["The learned potential PET-OMat, first guess at the structure, which DFT may not use (9 atoms): 10 s on 4 vCPUs (AMD EPYC).", "The learned potential PET-OMat, screening and relaxations of candidate slabs, 3 runs (at most 128 atoms): from 74 s (1 face) to 6.6 min (12 faces) on 16 vCPUs (AMD EPYC), summing to 10 min.", "r²SCAN relaxation in a fixed cell, 3 runs (cell with vacuum): from 48 s (54 atoms, 5 k-points, 4 steps) to 4.2 min (54 atoms, 6 k-points, 5 steps) on 4 vCPUs, summing to 5.9 min.", "r²SCAN single point, 6 runs: from 7 s (18 atoms, 63 k-points) to 89 s (54 atoms, 12 k-points, cell with vacuum) on 4 vCPUs, summing to 3.6 min.", "r²SCAN relaxation in a fixed cell, 5 runs (cell with vacuum): from 17 s (27 atoms, 10 k-points, 5 steps) to 49 s (90 atoms, 6 k-points, 6 steps) on 16 vCPUs, summing to 2.4 min.", "r²SCAN single point, 7 runs (cell with vacuum): from 8 s (54 atoms, 4 k-points) to 74 s (90 atoms, 12 k-points) on 16 vCPUs, summing to 4.0 min.", "r²SCAN single point, 4 runs: from 9 s (9 atoms, 126 k-points) to 31 s (54 atoms, 4 k-points, cell with vacuum) on 4 vCPUs, summing to 95 s.", "r²SCAN single point with band energies, 4 runs (cell with vacuum): from 22 s (45 atoms, 18 k-points, bands at 26 k-points) to 3.5 min (90 atoms, 12 k-points, bands at 21 k-points) on 16 vCPUs, summing to 7.2 min.", "r²SCAN single point with band energies, 2 runs (9 atoms, bands at 1 k-point): 6 s (75 k-points) and 6 s (64 k-points) on 4 vCPUs (Intel Xeon).", "HSE06 single point with band energies (9 atoms, 75 k-points, bands at 2 k-points): 5 s on 16 vCPUs (AMD EPYC).", "HSE06 single point, 4 runs (cell with vacuum): from 39 s (27 atoms, 8 k-points) to 2.2 min (45 atoms, 6 k-points) on 16 vCPUs (Intel Xeon), summing to 6.2 min.", "Together these used 8.8 vCPU-hours.", "These runs were for 4 cuts of its faces together."]}}